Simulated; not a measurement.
{"formula": "Cu2InTe2S", "space_group": "Cc", "property": "Bader charges", "method": {"name": "r²SCAN+rVV10, with Bader's analysis of the density", "program": "our DFT code", "known_error": "In our tests on over 100 crystals, our DFT code's and VASP's mean charges of an element differed by 0.01 e in the median, and by about 0.3 e at most, in perchlorates, where our DFT code's match a calculation with all the electrons."}, "notes": ["Sites are numbered by element in the order of the structure's list, and are given only where an element's atoms differ by 0.05 e or more.", "A Bader charge is not an oxidation state: in a salt it's usually smaller, and in an alloy it also counts how the atoms share the space.", "Our own script averages the atoms' charges, and gives any maximum of the density on a bond between two like atoms of a non-metal or metalloid to those atoms.", "Electrons between the atoms, as in an electride, count as an atom's unless the density has a maximum there.", "The values leave out spin–orbit coupling."], "values": {"mean_charges_e": {"Cu": 0.37, "In": 0.91, "Te": -0.41, "S": -0.83}, "charges_of_unlike_sites_e": {"Cu1": 0.32, "Cu2": 0.43, "Te1": -0.46, "Te2": -0.36}, "mean_basin_volumes_Å3": {"Cu": 15.4, "In": 22.1, "Te": 35.3, "S": 24.9}}, "structure": {"cell": {"a": 7.157, "b": 12.413, "c": 7.079, "beta": 109.24}, "sites": [["Cu", "4a", 0, 0.0981, 0], ["Cu", "4a", 0.0495, 0.2449, 0.4636], ["In", "4a", 0.0194, 0.4012, 0.0127], ["Te", "4a", 0.3799, 0.1015, 0.095], ["Te", "4a", 0.4273, 0.4162, 0.1232], ["S", "4a", 0.3837, 0.2616, 0.6258]], "relaxed_in": "r²SCAN+rVV10", "starting_structure": "a calculated one from the Open Quantum Materials Database"}, "ground_state": {"method": "r²SCAN+rVV10", "program": "our DFT code", "energy_above_hull_meV_per_atom": 34, "magnetic_order": "none"}, "run_times": {"this_property": ["Our DFT code, r²SCAN+rVV10 single point with Bader charges (12 atoms, 288 k-points): 43 s on 16 vCPUs (AMD EPYC)."]}}